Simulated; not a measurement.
{"fragment": "CH", "formula": "CH", "covered_by": "C*, 15 in the cell, or 11.1 a nm²", "face": "Mo₃Si(110)", "about": "Part of a network of reactions for the thermal atomic layer deposition of Mo3Si on itself. The slab was cut from the crystal at rev-vdW-DF2's lattice (a = 4.891 Å), and is 6.7 Å thick, with its lowest 44% of atoms held and Si outermost. In rev-vdW-DF2 it had the lowest surface energy of 15 endings of 5 low-index faces that aren't polar, each in its smallest cell, at chemical potentials midway between those of the film's equilibria with its two neighbouring solids. In rev-vdW-DF2's tests of this slab with Cl, CO and an adatom, a finer k-mesh than the energies' moved an energy of adsorption by up to 0.008 eV (0.5%), a wider cell (where the site was the same) by 0.005 eV (0.3%), and more held layers by 0.05 eV (3.1%), where the percentages are of those energies' mean size.", "method": "Plane-wave PAW DFT in our DFT code. rev-vdW-DF2 made the structures and vibrations, from starts that learned potentials proposed, and r²SCAN+rVV10, optB88-vdW and RPBE are single points on those structures. optB88-vdW is close kin to rev-vdW-DF2, so their agreement shows little. RPBE has no dispersion, so it binds large fragments too weakly, to the slab and to each other. A star marks what is adsorbed. Energies are electronic, with no zero-point energy unless they say so. PET-MAD ran with D3 dispersion. The slab is Mo48Si24, with its lowest 32 atoms held, in a cell of 1.35 nm² by 22.5 Å, with a dipole correction. Its k-mesh is 2×2 shifted for structures and 3×3 shifted for energies, which are extrapolated from a Gaussian smearing of 0.2 eV. Each energy had a search for lower electronic states. rev-vdW-DF2's also tested for a magnet, and the other methods have spin only where it found one. In a bond or a structure the slab's atoms are marked (s) and the layer's (l), and z is from the slab's highest atom under the layer alone. Atoms count as bonded within 1.22 times the sum of their covalent radii plus 0.1 Å, and hollows of different stacking aren't told apart. Wavenumbers are with the slab held still, so by the reduced mass the stretch of a bond to one of its atoms is too low, by up to about half where that atom is much the lighter. The layer is held still too, so the stretch of a heavy atom's bond to one of its light atoms can be several times too low. The layer's copies are spectators, and whatever the equation names is added to them. Every structure has that same count, which stay whole on the slab but are arranged anew, and its energy is taken against the layer alone, as its own search arranged it, which needn't be the lowest way. What is added can squeeze the spectators into the rest of a small cell, which can cost more than on a wide face at this coverage. Only a metal atom that is added, bare or in a complex, may bond to spectators, and not if one of its ligands is their like. Any other bond to one counts as another species, and so as another step. Whether such a layer would form, or last at a process's temperature, isn't tested here.", "the_layer_alone_in_rev-vdW-DF2": {"copies_by_their_bonds": {"C to 2 Mo and 2 Si": 6, "C to 5 Mo and 1 Si": 3, "C to 4 Mo and 1 Si": 3, "C to 3 Mo and 1 Si": 2, "C to 2 Mo and 1 Si": 1}, "copies_under_a_slab_atom": 7, "it_rebuilds_the_face": "It moves atoms of the slab by up to about 1.6 Å."}, "known_errors": ["Against 9 binding energies of H, O and small molecules on Ru, Rh and Ir, derived from measurements, the mean absolute error was 0.33 eV (29% of the mean size) in rev-vdW-DF2, 0.49 (43%) in r²SCAN+rVV10, 0.33 (29%) in optB88-vdW and 0.29 (25%) in RPBE. In rev-vdW-DF2, all of them were too strong. RPBE's error is mostly that of NH₃ and two alkanes, which it binds too weakly or not at all. In rev-vdW-DF2, 7 differences between them of over 0.2 eV (0.61 on average) were 25% off, and 100% had the right sign. So rev-vdW-DF2 missed our pass mark (0.2 eV and 25%, with differences under 50% off and 85% right in sign). Trends between faces are barely tested. No measured case had a halogen, a precursor or a large ligand, or was on Mo or a compound.", "That check is of clean faces. Among spectators only two values were checked, water's binding among O on Ru and CO's barrier to burning among O on Rh (with 0.44 of a layer, against the measured 0.5), and the mean absolute error was 0.18 eV (20% of the mean size) in rev-vdW-DF2, 0.33 (37%) in r²SCAN+rVV10, 0.18 (21%) in optB88-vdW and 0.27 (30%) in RPBE. These are too few for a pass.", "A lower arrangement may exist. A fragment that is no step's reactant has seldom had such a start.", "Of 161 random states and tops on covered faces, a search twice as long from another seed found one lower by over 0.1 eV for 29 (18%), by 1.12 eV at most, and only a higher one for 25. It found one for 1 of the 2 that had none.", "In 14 random cases with no spin in the narrower cells, VASP's r²SCAN+rVV10 gave the saddles' heights over their two ends within 0.008 eV of this program's on average (1.0% of their mean size), and 0.04 eV at worst."], "search": "The learned potential PET-MAD relaxed 120 starts, and then 64 changes to the lowest. Some were set aside, as two spectators came within bonding distance (58 starts); it bonded to a spectator (26 starts). Another learned potential relaxed the lowest again. DFT relaxed 5 of the proposed structures.", "reaction": "CH4(g) → CH* + 1.5 H2(g)", "its_energy_eV": {"covered": {"rev-vdW-DF2": 1.08, "r²SCAN+rVV10": 1.1, "optB88-vdW": 1.09, "RPBE": 1.46, "range": "0.38 eV, 32% of their mean size (0.02 eV without RPBE)", "signs": "agree"}, "clean": {"rev-vdW-DF2": 1.29, "r²SCAN+rVV10": 1.47, "optB88-vdW": 1.32, "RPBE": 1.67}}, "rise_from_the_clean_face_eV": {"rev-vdW-DF2": -0.21, "r²SCAN+rVV10": -0.37, "optB88-vdW": -0.23, "RPBE": -0.21, "range": "0.16 eV, 63% of their mean size (0.16 eV without RPBE)", "signs": "agree"}, "in_rev-vdW-DF2": {"bonded": "C to 2 Mo and 1 Si", "bonded_on_the_clean_face": "C to 2 Mo and 1 Si", "bonds_to_the_slab_Å": {"C1–Si(s)": [1.8], "C1–Mo(s)": [2.17, 2.19]}, "own_bonds_Å": {"C1–H2": 1.09}, "bader_charge_e": -1.33, "bader_charges_e": {"C1": -1.41, "H2": 0.08}, "work_function_eV": {"the_layer_alone": 4.9, "with_it": 4.82}, "wavenumbers_cm-1": "328 443 614 692 763 3058", "to_the_nearest_spectators_Å": ["C1–C(l) 2.79", "C1–C(l) 3.07", "C1–C(l) 3.21"], "structure_Å": "C1 0.00 0.00 0.31; H2 -0.34 0.37 1.28; Mo(s) 0.76 0.98 -1.50; Mo(s) -1.62 -0.59 -1.02; Si(s) 0.82 -1.51 -0.22; C(l) 1.84 -0.83 -1.62; C(l) -0.37 2.77 -0.96; C(l) -0.89 0.44 -2.75"}, "doubts": ["Some of these results are doubtful; see the notes after them."], "notes_on_the_results": {"doubts": ["CH*, with the layer, moves an atom of the slab by about 1.5 Å, so it doesn't simply lie on the face as that was cut.", "In rev-vdW-DF2 1 of 5 starts of CH* didn't stay as they were. The lowest of those moved an atom of the surface by 2.3 Å, 0.16 eV below the given state, which may be short-lived."]}, "run_times": ["a search for a fragment's layers with the learned potential PET-MAD (92 atoms): 2,992 s on 16 vCPUs (AMD EPYC).", "anneals by molecular dynamics, and relaxations with a learned potential, and not DFT (87 atoms): 135 s on one shared H100.", "relaxations with a learned potential, and not DFT, 2 runs (87 to 89 atoms): 1 to 2 s each on one shared H100.", "rev-vdW-DF2 relaxation of a slab in our DFT code, 10 runs (87 to 89 atoms): 75 to 448 s each on 16 vCPUs (AMD EPYC).", "rev-vdW-DF2 single point on a slab in our DFT code, with a search for lower electronic states, 6 runs (87 to 89 atoms): 23 to 624 s each on 16 vCPUs (AMD EPYC, Intel Xeon).", "a search for a fragment's poses with the learned potential PET-MAD (74 atoms): 125 s on 16 vCPUs (AMD EPYC).", "a search for a fragment's poses among spectators with the learned potential PET-MAD (89 atoms): 886 s on 16 vCPUs (Intel Xeon).", "r²SCAN+rVV10 single point on a slab in our DFT code, with a search for lower electronic states, 3 runs (87 to 89 atoms): 377 to 481 s each on 16 vCPUs (AMD EPYC, Intel Xeon).", "optB88-vdW single point on a slab in our DFT code, with a search for lower electronic states, 3 runs (87 to 89 atoms): 48 to 60 s each on 16 vCPUs (AMD EPYC).", "RPBE single point on a slab in our DFT code, with a search for lower electronic states, 3 runs (87 to 89 atoms): 39 to 42 s each on 16 vCPUs (AMD EPYC).", "rev-vdW-DF2 force constants of an adsorbate by finite differences in our DFT code (89 atoms): 656 s on 16 vCPUs (Intel Xeon)."]}